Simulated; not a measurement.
{"formula": "LaTaO4", "space_group": "Cmc2_1", "property": "vacancy", "of": {"defect": "Ta vacancy", "charge": 0}, "method": {"name": "r²SCAN supercell, relaxed in a fixed cell", "program": "dft", "known_error": "In 25 pure metals the vacancy's energy was 0.3 eV from the measured one on average and up to 1.1 eV off, and five vacancies other than O's in compounds with a gap were 0.2 to 1.1 eV too low; no alloy or metallic compound was checked, and of magnetic compounds only two oxides, whose O vacancies were 0.3 and 0.9 eV too high."}, "notes": ["Those differ slightly, which adds to the error of any difference between the runs, and can by itself fail a check.", "It is in a supercell of 72 atoms that repeats every 11.0 Å.", "In the compound the chemical potential of Ta is at most its element's, and wherever it is lower, the vacancy costs less by as much.", "Only the neutral defect was calculated, though in a crystal with a gap a charged one may cost less.", "The values leave out spin–orbit coupling.", "The remaining notes are on the crystal's structure and ground state.", "In a wide-gap oxide of Ti, V, Nb, Ta, Mo or W, the gap in r²SCAN is typically 0 to 15% below the measured edge of absorption, by our tests."], "caution": "Some of these results are doubtful; see the notes after them.", "structure": {"cell": {"a": 3.952, "b": 14.707, "c": 5.649}, "sites": [["La", "4a", 0, 0.1712, 0], ["Ta", "4a", 0, 0.4148, 0.0473], ["O", "4a", 0, 0.0865, 0.5801], ["O", "4a", 0, 0.301, 0.2536], ["O", "4a", 0, 0.3367, 0.7804], ["O", "4a", 0, 0.4692, 0.3901]], "relaxed_in": "r²SCAN", "starting_structure": "a measured one from the Crystallography Open Database"}, "values": {"formation_energy_with_its_atom_put_in_its_element_eV": 15.13, "the_same_with_no_atom_moved_eV": 19.89, "element_as": "bcc Ta (space group Im-3m)", "change_of_net_moment_muB": 1.0}, "ground_state": {"method": "r²SCAN", "program": "dft", "energy_above_hull_meV_per_atom": 0, "magnetic_order": "none"}, "notes_on_the_results": {"notes": ["Relaxing moves the nearest atoms: 6 O by between 0.90 Å inwards and 0.39 Å outwards. That counts only the distance from the site, and the whole move is up to 1.44 Å. The distances that shorten by 0.4 Å or more, to under 3.6 Å, are 2 O–O from 2.84 to 1.34 Å, 1 O–Ta from 4.40 to 3.33 Å, 1 O–O from 2.92 to 2.27 Å, 1 O–O from 3.95 to 2.92 Å, 1 O–O from 4.45 to 3.20 Å, 1 O–O from 3.65 to 3.25 Å and 4 more, which may include new bonds.", "The crystal's gap in r²SCAN is 3.88 eV, and the vacancy leaves 1.0 empty states in it, about 1.7 eV above the valence band. Its filled levels lie up to about 0.2 eV above the valence band.", "Many real oxides, nitrides and halides trap a hole on one or two anions beside a cation's vacancy, and a functional without exact exchange tends to spread it. So such a vacancy's empty levels may lie much deeper in the gap, and nothing here shows that it is a shallow acceptor.", "A learned potential (PET-OMat) gave DFT its first guess. It also pushed the atoms around this vacancy to look for other minima, and the lowest that it reached in that way led DFT to the form that counts. Such a search can miss a still lower one. Six further starting structures for DFT had a new bond or two between the vacancy's anions. Those gave no clearly lower form. Also relaxed: the same site from its first guess, 0.61 eV higher (its largest move is O's 1.46 Å, its shortest new contact is O–O at 1.25 Å and its highest filled level lies about 0.4 eV above the valence band); the same site from a starting structure with bonded anions, 0.89 eV higher (its largest move is O's 1.23 Å, its shortest new contact is O–O at 1.33 Å and its highest filled level lies about 0.8 eV above the valence band); the same site from a starting structure with bonded anions, 1.04 eV higher (its largest move is O's 1.56 Å, its shortest new contact is O–O at 1.32 Å and its highest filled level lies about 0.6 eV above the valence band); the same site from a starting structure with bonded anions, 1.20 eV higher; the same site from a starting structure with bonded anions, 1.23 eV higher; the same site from a starting structure with bonded anions, 1.74 eV higher; the same site from a starting structure with bonded anions, 1.97 eV higher; the same site from the undistorted crystal, 2.91 eV higher."]}, "run_times": {"this_property": ["The learned potential PET-OMat, relaxations of a supercell with a vacancy (71 atoms, 1 defect position): 2.0 min on 16 vCPUs (Intel Xeon).", "r²SCAN relaxation in a fixed cell, 19 runs (8 k-points): from 45 s (72 atoms, 7 steps) to 2.6 min (71 atoms, spin-polarised, 18 steps) on 16 vCPUs, summing to 29 min.", "r²SCAN single point, 19 runs (71 atoms, spin-polarised): from 26 s (8 k-points) to 73 s (16 k-points) on 16 vCPUs, summing to 14 min.", "r²SCAN single point, 2 runs (12 atoms): 10 s (48 k-points) and 19 s (96 k-points) on 4 vCPUs (AMD EPYC).", "r²SCAN single point (71 atoms, 8 k-points, spin-polarised): 99 s on 16 vCPUs (AMD EPYC).", "Together these used 12 vCPU-hours.", "Its runs, timed or not, include those on the perfect crystal, but not any shared ones behind its element's energy."]}}